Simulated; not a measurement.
{"formula": "Ta8W", "space_group": "I4/mmm", "property": "phonon spectrum", "method": {"name": "harmonic phonons by finite displacements in r²SCAN", "program": "The DFT code for the forces and phonopy 4.13 for the interpolation, with our own scripts for the force constants and sums", "known_error": "In our tests on crystals that r²SCAN makes metals without moments, the entropy at 298 K was typically 2% from the measured one and at worst 13% too low (13 crystals), the highest optical frequency at Γ, without any longitudinal shift, typically 4% and at worst 14% (14), and the zone's boundary wasn't tested."}, "notes": ["The force constants are from frozen waves at 4 distinct wavevectors, on a superlattice that is at least 6 Å across.", "The electrons are smeared by 0.15 eV, which weakens any anomaly that comes from the Fermi surface.", "On a superlattice under 10 Å across the displacements may be off by 5% or more, since it has few of the long waves on which they rest.", "The sums over the modes are given whether or not the crystal survives to each temperature, and leave out anharmonicity, thermal expansion and the electrons' part.", "The k-points can move a metal's low modes far: in our tests a denser mesh raised one by half in one metal, and made a large imaginary one real in another.", "An instability that the Fermi surface causes between the calculated wavevectors could be missed, as could a weak one to a uniform strain.", "The Debye temperature is that of a Debye spectrum with the same mean frequency, and can lie far from the usual one, which rests on the sound waves.", "The dispersion's lines are in the reciprocal axes of the conventional cell, and run from Γ up to the wave that doubles the primitive cell. A point with * is interpolated, which is least sure for the lowest branches, and can make a real mode imaginary. On a superlattice under 10 Å across, a low mode with * can be off by half or more, as one was in our test of HfVGe.", "Wavevectors q are in the reciprocal axes of the conventional cell.", "The values leave out spin–orbit coupling."], "structure": {"cell": {"a": 9.884, "c": 3.274}, "sites": [["Ta", "8h", 0.3371, 0.3371, 0], ["Ta", "8i", 0.3344, 0, 0], ["W", "2a", 0, 0, 0]], "relaxed_in": "r²SCAN", "starting_structure": "a calculated one from the Alexandria database"}, "values": {"has_imaginary_modes": false, "highest_frequency_cm-1": 174, "optical_frequencies_at_gamma_cm-1": [77, 90, 90, 95, 114, 115, 115, 115, 119, 139, 139, 143, 146, 149, 149, 151, 151, 152, 153, 153, 154, 155, 155, 155], "frequencies_at_zone_boundary_cm-1": {"q = (1/2, 1/2, 0)": [42, 46, 49, 53, 86, 90, 95, 102, 108, 110, 113, 118, 119, 123, 123, 146, 147, 150, 150, 151, 152, 153, 158, 164, 168, 168, 169], "q = (0, 0, 1)": [55, 63, 63, 64, 69, 69, 71, 74, 101, 107, 107, 109, 119, 119, 126, 128, 152, 153, 153, 154, 155, 155, 157, 159, 174, 174, 174], "q = (1/2, 0, 1/2)": [97, 97, 102, 103, 104, 105, 110, 114, 119, 121, 121, 123, 125, 127, 129, 131, 132, 144, 144, 149, 151, 151, 152, 157, 158, 161, 167]}, "dispersion_cm-1": {"(ζ, 0, 0)": {"ζ = 0": [0, 0, 0, 77, 90, 90, 95, 114, 115, 115, 115, 119, 139, 139, 143, 146, 149, 149, 151, 151, 152, 153, 153, 153, 155, 155, 155], "ζ = 1/2*": [21, 33, 65, 69, 74, 81, 84, 95, 104, 109, 116, 124, 129, 131, 132, 141, 142, 144, 150, 152, 155, 156, 156, 158, 165, 168, 170], "ζ = 1": [55, 63, 63, 64, 69, 69, 71, 74, 101, 107, 107, 109, 119, 119, 126, 128, 152, 153, 153, 154, 155, 155, 157, 159, 174, 174, 174]}, "(ζ, ζ, 0)": {"ζ = 0": [0, 0, 0, 77, 90, 90, 95, 114, 115, 115, 115, 119, 139, 139, 143, 146, 149, 149, 151, 151, 152, 153, 153, 153, 155, 155, 155], "ζ = 1/4*": [20, 25, 49, 67, 82, 86, 90, 102, 113, 115, 115, 131, 132, 133, 134, 141, 143, 146, 149, 150, 151, 153, 154, 160, 163, 164, 166], "ζ = 1/2": [42, 46, 49, 53, 86, 90, 95, 102, 108, 110, 113, 118, 119, 123, 123, 146, 147, 150, 150, 151, 152, 153, 158, 164, 168, 168, 169]}, "(0, 0, ζ)": {"ζ = 0": [0, 0, 0, 77, 90, 90, 95, 114, 115, 115, 115, 119, 139, 139, 143, 146, 149, 149, 151, 151, 152, 153, 153, 153, 155, 155, 155], "ζ = 1/2*": [96, 96, 103, 106, 106, 106, 107, 113, 113, 114, 117, 123, 123, 127, 136, 144, 144, 144, 147, 148, 148, 148, 150, 151, 156, 156, 166], "ζ = 1": [55, 63, 63, 64, 69, 69, 71, 74, 101, 107, 107, 109, 119, 119, 126, 128, 152, 153, 153, 154, 155, 155, 157, 159, 174, 174, 174]}}, "density_of_states": {"bin_width_cm-1": 10, "percent_of_modes": [0, 0, 0, 1, 1, 1, 2, 3, 4, 7, 10, 10, 9, 10, 15, 16, 7, 2]}, "mean_frequency_cm-1": 125, "mean_frequency_by_element_cm-1": {"Ta": 124, "W": 134}, "debye_temperature_of_the_mean_frequency_K": 240, "widest_gap_cm-1": 0, "zero_point_energy_meV_per_atom": 23.2, "vibrational_free_energy_meV_per_atom": {"50 K": 23, "100 K": 18, "200 K": -6, "298 K": -41, "600 K": -193, "1000 K": -454}, "vibrational_entropy_J_per_K_mol_atoms": {"50 K": 4.3, "100 K": 14.6, "200 K": 29.5, "298 K": 39.0, "600 K": 56.1, "1000 K": 68.8}, "isochoric_heat_capacity_J_per_K_mol_atoms": {"50 K": 9.8, "100 K": 19.0, "200 K": 23.2, "298 K": 24.2, "600 K": 24.7, "1000 K": 24.9}, "isochoric_specific_heat_at_298_K_J_per_g_K": 0.133, "mean_on_site_force_constant_N_per_m": {"Ta": 173, "W": 206}, "rms_displacement_along_one_axis_at_298_K_Å": {"Ta": 0.064, "W": 0.06}, "rms_displacement_along_one_axis_at_0_K_Å": {"Ta": 0.029, "W": 0.027}, "rms_displacement_by_axis_at_298_K_Å": {"Ta": {"c": 0.062, "perpendicular to c": 0.065}, "W": {"c": 0.056, "perpendicular to c": 0.061}}}, "ground_state": {"method": "r²SCAN", "program": "dft", "energy_above_hull_meV_per_atom": 12, "magnetic_order": "none"}, "notes_on_the_results": {"notes": ["The zone's boundary is listed only where a wave doubles the cell. The softest mode there has 80% of its kinetic energy on Ta and 20% on W, and moves the atoms mostly perpendicular to c.", "The spectrum has no gap wider than 6 cm⁻¹."]}, "run_times": {"this_property": ["r²SCAN single point, 24 runs: from 22 s (9 atoms, 504 k-points) to 1.7 min (18 atoms, 252 k-points) on 16 vCPUs, summing to 23 min.", "phonopy, phonon spectrum and thermal properties from given force constants (9 atoms): 2 s on 4 vCPUs (Intel Xeon).", "phonopy, phonon density of states from given force constants (9 atoms): 1 s on 4 vCPUs (Intel Xeon).", "phonopy, phonon dispersion from given force constants (9 atoms): 1 s on 4 vCPUs (Intel Xeon).", "Together these used 6.3 vCPU-hours."]}}